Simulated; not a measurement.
{"formula": "TiO2", "space_group": "P4_2/mnm", "property": "relaxed structure and ground state", "method": {"name": "optB88-vdW", "program": "VASP 6.6.1", "in_general": "The crystal is relaxed with density functional theory in VASP, a plane-wave PAW code, using optB88-vdW, a nonlocal van der Waals functional, with spin. DFT starts from a learned potential's guess (PET-MAD or PET-OMat) where that lies near the starting structure, and from the starting structure too where the guess goes far. A few collinear magnetic orders are tried wherever a moment survives, and the relaxation keeps the starting symmetry unless such an order lowers it. All this is at 0 K, for perfectly ordered crystals, without zero-point energy, spin–orbit coupling or a Hubbard U. VASP gives the energies, forces and stresses, and our own optimiser moves the atoms and the cell, with the stress corrected for the finite cutoff."}, "structure": {"cell": {"a": 4.622, "c": 2.962}, "sites": [["Ti", "2a", 0, 0, 0], ["O", "4f", 0.3044, 0.3044, 0]], "relaxed_in": "optB88-vdW", "starting_structure": "a measured one from the Crystallography Open Database", "before_relaxation": {"space_group": "P4_2/mnm", "cell": {"a": 4.592, "c": 2.957}, "sites": [["Ti", "2a", 0, 0, 0], ["O", "4f", 0.305, 0.305, 0]]}}, "values": {"volume_Å3_per_atom": 10.55, "density_g_per_cm3": 4.19, "formation_energy_eV_per_atom": -3.318, "band_gap_eV": 1.83, "least_direct_gap_eV": 1.83, "magnetic_order": "none"}, "measured": ["Measured at 300 K: a = 4.592 Å and c = 2.957 Å (Swope et al., American Mineralogist 80, 448, 1995; COD 9001681). The relaxed volume is 1.5% larger. In the measured cell, the relaxed fractional coordinates put every atom within 0.01 Å of its measured place."], "notes_on_the_results": {"notes": ["Relaxed TiO₂: space group P4_2/mnm, 6 atoms in the primitive cell, 10.55 Å³ per atom, 4.19 g/cm³", "Neighbours: Ti has 6 O (4 at 1.96 and 2 at 1.99 Å) [TiO₆ octahedron, angles 82 to 98°]. O has 3 Ti (2 at 1.96 and 1 at 1.99 Å). The shortest Ti–Ti distance is 2.96 Å.", "Formation energy: −3.318 eV per atom, from hcp Ti (space group P6_3/mmc) and O₂ molecules.", "Magnetism: no moments survive from a start with parallel spins.", "Band gap (optB88-vdW): 1.83 eV, direct, at Γ."]}, "run_times": {"this_calculation": ["VASP, optB88-vdW single point, 2 runs (6 atoms): 22 s (72 k-points, spin-polarised, light settings) and 55 s (300 k-points) on 16 vCPUs (Intel Xeon).", "The learned potential PET-OMat, finite-difference Hessian to precondition DFT's relaxation (6 atoms): 9 s on 4 vCPUs (AMD EPYC).", "VASP, optB88-vdW relaxation (6 atoms, 72 k-points, 3 steps): 54 s on 16 vCPUs (AMD EPYC).", "VASP, optB88-vdW single point with band energies (6 atoms, 144 k-points, bands at 135 k-points): 40 s on 16 vCPUs (AMD EPYC).", "Together these used 46 vCPU-minutes."]}}